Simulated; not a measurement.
{"formula": "Mg2O(SO4)", "space_group": "C2/m", "property": "lattice thermal conductivity", "of": {"temperature_K": 300}, "method": {"name": "harmonic phonons by finite displacements in r²SCAN", "program": "Our DFT code for the forces and phonopy 4.13 for the interpolation, with our own scripts for the force constants and sums", "known_error": "In our tests of r²SCAN, 11 of 136 crystals with a measured structure had an imaginary mode, and in 7 crystals whose lowest mode was at 20i to 73i cm⁻¹, VASP's lay within 9 cm⁻¹ of it."}, "notes": ["Wavevectors q are in the reciprocal axes of the conventional cell.", "The remaining notes are on the crystal's structure and ground state.", "The gap in r²SCAN is typically 20 to 30% too narrow, by our tests."], "caution": "Some of these results are doubtful; see the notes after them.", "values": {"conductivity_W_per_m_K": null}, "structure": {"cell": {"a": 9.616, "b": 6.316, "c": 7.85, "beta": 122.18}, "sites": [["Mg", "4e", 0.25, 0.25, 0], ["Mg", "4i", 0.0714, 0, 0.2095], ["S", "4i", 0.3839, 0, 0.7054], ["O", "4i", 0.1578, 0, 0.0384], ["O", "4i", 0.2666, 0, 0.4891], ["O", "4i", 0.2977, 0, 0.8158], ["O", "8j", -0.0089, 0.3095, 0.7639]], "relaxed_in": "r²SCAN", "starting_structure": "a calculated one from the Open Quantum Materials Database"}, "ground_state": {"method": "r²SCAN", "program": "our DFT code", "energy_above_hull_meV_per_atom": 50, "magnetic_order": "none"}, "notes_on_the_results": {"notes": ["No conductivity was calculated, since the Boltzmann equation needs every phonon to be real.", "There are imaginary modes at 2 of the 6 wavevectors that were calculated. The lowest calculated mode is 83i cm⁻¹ at the zone-boundary point q = (1, 0, 0). It has 77% of its kinetic energy on Mg and 17% on O. Mg moves furthest. So the crystal would distort at 0 K, unless zero-point motion prevents it. Heat can make such a structure stable, which harmonic phonons can't show."]}, "run_times": {"this_property": ["Our DFT code, r²SCAN single point, 33 runs (16 atoms, 4×4×4 k-mesh): 14 to 27 s each on 4 vCPUs (AMD EPYC), summing to 11 min.", "Our DFT code, r²SCAN single point, 97 runs (32 atoms, 32 k-points): 10 to 30 s each on 16 vCPUs, summing to 24 min.", "Our DFT code, r²SCAN DFPT permittivity and Born charges with their ground state (16 atoms, 48 k-points, further k-points of its own for the field's response): 13 s on 16 vCPUs (AMD EPYC).", "phonopy, phonon spectrum and thermal properties from given force constants (16 atoms): 12 s on 4 vCPUs (AMD EPYC).", "phonopy, phonon density of states from given force constants (16 atoms): 7 s on 4 vCPUs (AMD EPYC).", "Together these used 7.3 vCPU-hours."]}}